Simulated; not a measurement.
{"formula": "C10H20Br2GeS4", "space_group": "P2/c", "property": "electric field gradients and quadrupole couplings", "method": {"name": "r²SCAN+rVV10", "program": "dft", "known_error": "In our tests on 74 crystals, 83 quadrupole couplings of various elements lay typically 10% from the measured ones, and within 25% four times in five, though small ones can be far off."}, "notes": ["The gradients are for atoms at rest. Vzz is the tensor's principal value of largest size. A coupling is the size of eQVzz/h, for the isotope's tabulated quadrupole moment Q (Stone, IAEA, INDC(NDS)-0833, 2021). A site's number counts its element's sites in the structure's order.", "Our tests had no ²H. Where water or a CH₃, NH₃ or NH₄ group turns, a measured coupling is an average, and can be far smaller.", "The remaining notes are on the crystal's structure and ground state.", "The gap in r²SCAN+rVV10 is typically 20 to 30% too narrow, by our tests."], "caution": "Some of these results are doubtful; see the notes after them.", "structure": {"cell": {"a": 10.155, "b": 4.882, "c": 18.082, "beta": 112.23}, "sites": [["Ge", "2e", 0, 0.2215, 0.25], ["C", "4g", 0.21, 0.1214, 0.4898], ["C", "4g", 0.2109, 0.0887, 0.0525], ["C", "4g", 0.2642, 0.0019, 0.4291], ["C", "4g", 0.3561, 0.0622, 0.3036], ["C", "4g", 0.5057, 0.0339, 0.8537], ["H", "4g", 0.1008, 0.1951, 0.4599], ["H", "4g", 0.1381, 0.2574, 0.0247], ["H", "4g", 0.1957, 0.1644, 0.8952], ["H", "4g", 0.1754, 0.0056, 0.5966], ["H", "4g", 0.2879, 0.1142, 0.7774], ["H", "4g", 0.2744, 0.2993, 0.5187], ["H", "4g", 0.3712, 0.0803, 0.9597], ["H", "4g", 0.355, 0.197, 0.255], ["H", "4g", 0.4516, 0.1505, 0.6839], ["H", "4g", 0.505, 0.1724, 0.901], ["S", "4g", 0.2733, 0.2615, 0.3594], ["S", "4g", 0.3803, 0.2577, 0.104], ["Br", "4g", 0.0745, 0.4487, 0.6686]], "relaxed_in": "r²SCAN+rVV10", "starting_structure": "a measured one from the Crystallography Open Database"}, "values": {"sites": {"Ge": {"Vzz_1e21_V_per_m2": -5.37, "asymmetry": 0.12, "isotope": "73Ge", "quadrupole_coupling_size_MHz": 25.5, "highest_NQR_line_MHz": 4.24}, "C1": {"Vzz_1e21_V_per_m2": 0.93, "asymmetry": 0.99}, "C2": {"Vzz_1e21_V_per_m2": 2.38, "asymmetry": 0.29}, "C3": {"Vzz_1e21_V_per_m2": 2.76, "asymmetry": 0.26}, "C4": {"Vzz_1e21_V_per_m2": 2.66, "asymmetry": 0.46}, "C5": {"Vzz_1e21_V_per_m2": 2.05, "asymmetry": 0.52}, "H1": {"Vzz_1e21_V_per_m2": 2.69, "asymmetry": 0.03, "isotope": "2H", "quadrupole_coupling_size_MHz": 0.186, "highest_NQR_line_MHz": 0.141}, "H2": {"Vzz_1e21_V_per_m2": 2.72, "asymmetry": 0.04, "isotope": "2H", "quadrupole_coupling_size_MHz": 0.188, "highest_NQR_line_MHz": 0.143}, "H3": {"Vzz_1e21_V_per_m2": 2.65, "asymmetry": 0.04, "isotope": "2H", "quadrupole_coupling_size_MHz": 0.183, "highest_NQR_line_MHz": 0.139}, "H4": {"Vzz_1e21_V_per_m2": 2.71, "asymmetry": 0.03, "isotope": "2H", "quadrupole_coupling_size_MHz": 0.187, "highest_NQR_line_MHz": 0.142}, "H5": {"Vzz_1e21_V_per_m2": 2.63, "asymmetry": 0.04, "isotope": "2H", "quadrupole_coupling_size_MHz": 0.182, "highest_NQR_line_MHz": 0.138}, "H6": {"Vzz_1e21_V_per_m2": 2.69, "asymmetry": 0.02, "isotope": "2H", "quadrupole_coupling_size_MHz": 0.186, "highest_NQR_line_MHz": 0.14}, "H7": {"Vzz_1e21_V_per_m2": 2.73, "asymmetry": 0.03, "isotope": "2H", "quadrupole_coupling_size_MHz": 0.189, "highest_NQR_line_MHz": 0.143}, "H8": {"Vzz_1e21_V_per_m2": 2.6, "asymmetry": 0.04, "isotope": "2H", "quadrupole_coupling_size_MHz": 0.179, "highest_NQR_line_MHz": 0.136}, "H9": {"Vzz_1e21_V_per_m2": 2.72, "asymmetry": 0.03, "isotope": "2H", "quadrupole_coupling_size_MHz": 0.188, "highest_NQR_line_MHz": 0.142}, "H10": {"Vzz_1e21_V_per_m2": 2.72, "asymmetry": 0.02, "isotope": "2H", "quadrupole_coupling_size_MHz": 0.188, "highest_NQR_line_MHz": 0.142}, "S1": {"Vzz_1e21_V_per_m2": -19.8, "asymmetry": 0.77, "isotope": "33S", "quadrupole_coupling_size_MHz": 33.3, "highest_NQR_line_MHz": 18.2}, "S2": {"Vzz_1e21_V_per_m2": -26.1, "asymmetry": 0.62, "isotope": "33S", "quadrupole_coupling_size_MHz": 43.8, "highest_NQR_line_MHz": 23.3}, "Br": {"Vzz_1e21_V_per_m2": 32.5, "asymmetry": 0.04, "Vzz_axis": "towards a neighbouring Ge", "isotope": "79Br", "quadrupole_coupling_size_MHz": 242, "highest_NQR_line_MHz": 121}}}, "ground_state": {"method": "r²SCAN+rVV10", "program": "dft", "energy_above_hull_meV_per_atom": 71, "magnetic_order": "none"}, "notes_on_the_results": {"notes": ["Among the atoms of Br, Vzz lies along 2 different directions.", "By Löwdin's projections, Br's p orbital along the axis of Vzz holds 1.57 electrons, and the two across it 1.92 each on average. These counts move charge from anions to cations, so they compare only between sites with like neighbours, and to about 0.03 electron. In our tests such counts followed large changes of a gradient, but not always those of about 10%.", "Where the asymmetry is near 1, Vzz's sign and axis say little."]}, "run_times": {"this_property": ["r²SCAN+rVV10 single point with electric field gradients (74 atoms, 48 k-points): 29 s on 16 vCPUs (Intel Xeon).", "r²SCAN+rVV10 single point (74 atoms, 48 k-points): 47 s on 16 vCPUs (AMD EPYC).", "Together these used 20 vCPU-minutes."]}}